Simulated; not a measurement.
{"formula": "BaRhPtIn2", "space_group": "P4/nmm", "property": "Bader charges", "method": {"name": "r²SCAN, with Bader's analysis of the density", "program": "our DFT code", "known_error": "In our tests on over 100 crystals, our DFT code's and VASP's mean charges of an element differed by 0.01 e in the median, and by about 0.3 e at most, in perchlorates, where our DFT code's match a calculation with all the electrons."}, "notes": ["Sites are numbered by element in the order of the structure's list, and are given only where an element's atoms differ by 0.05 e or more.", "A Bader charge is not an oxidation state: in a salt it's usually smaller, and in an alloy it also counts how the atoms share the space.", "Our own script averages the atoms' charges, and gives any maximum of the density on a bond between two like atoms of a non-metal or metalloid to those atoms.", "Electrons between the atoms, as in an electride, count as an atom's unless the density has a maximum there.", "The values leave out spin–orbit coupling."], "values": {"mean_charges_e": {"Ba": 1.3, "Rh": -0.8, "Pt": -1.35, "In": 0.43}, "charges_of_unlike_sites_e": {"In1": 0.52, "In2": 0.33}, "mean_basin_volumes_Å3": {"Ba": 25.9, "Rh": 23.2, "Pt": 29.7, "In": 20.6}}, "structure": {"origin_choice": 2, "cell": {"a": 4.697, "c": 10.872}, "sites": [["Ba", "2c", 0.25, 0.25, 0.2331], ["Rh", "2a", 0.75, 0.25, 0], ["Pt", "2c", 0.25, 0.25, 0.6312], ["In", "2b", 0.75, 0.25, 0.5], ["In", "2c", 0.25, 0.25, 0.8835]], "relaxed_in": "r²SCAN", "starting_structure": "a calculated one from the Open Quantum Materials Database"}, "ground_state": {"method": "r²SCAN", "program": "our DFT code", "energy_above_hull_meV_per_atom": 27, "magnetic_order": "none"}, "run_times": {"this_property": ["Our DFT code, r²SCAN single point with Bader charges (10 atoms, 384 k-points): 32 s on 4 vCPUs (AMD EPYC)."]}}